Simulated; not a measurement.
{"formula": "LiTl3F6", "space_group": "Fm-3m", "property": "effective masses", "method": {"name": "r²SCAN without spin–orbit coupling or phonons, as the bare bands' conductivity masses, averaged over each edge's carriers at 300 K", "program": "The DFT code and BoltzTraP2 26.3.1"}, "notes": ["The distance to the next band is the least at one k-point, among the states within 0.1 eV of the edge.", "Spin–orbit coupling on its heavy atoms can change the masses markedly.", "The remaining notes are on the crystal's structure and ground state.", "The gap of a halide in r²SCAN is typically 25 to 35% too narrow, by our tests."], "caution": "Some of these results are doubtful; see the notes after them.", "structure": {"cell": {"a": 8.49}, "sites": [["Li", "4a", 0, 0, 0], ["Tl", "4b", 0.5, 0.5, 0.5], ["Tl", "8c", 0.25, 0.25, 0.25], ["F", "24e", 0.244, 0, 0]], "relaxed_in": "r²SCAN", "starting_structure": "a calculated one from the Open Quantum Materials Database"}, "values": {"electron_mass_mₑ": 3.1, "electron_density_of_states_mass_mₑ": 5.1, "effective_density_of_conduction_states_at_300_K_per_cm3": 2.9e+20, "conduction_bottom_at": "X", "distance_to_the_next_conduction_band_eV": 1.83, "hole_mass_mₑ": 2.1, "hole_density_of_states_mass_mₑ": 12, "effective_density_of_valence_states_at_300_K_per_cm3": 1e+21, "valence_top_at": "X", "distance_to_the_next_valence_band_eV": 0.0}, "ground_state": {"method": "r²SCAN", "program": "dft", "energy_above_hull_meV_per_atom": 10, "magnetic_order": "none"}, "notes_on_the_results": {"notes": ["The conduction band comes within 0.02 eV of its bottom at X too.", "The remaining notes are on the crystal's structure and ground state.", "The crystal's relaxation began in space group I4/m with 10 atoms in the primitive cell, and ended within 0.03 Å of the higher symmetry of space group Fm-3m."], "on_the_method": {"known_error": "We have no test on bands as narrow as its electrons', whose masses depend strongly on the functional, and whose real carriers often hop as small polarons, while in our tests the holes' masses of nine semiconductors were 13% off HSE06's."}}, "run_times": {"this_property": ["r²SCAN single point with band energies (10 atoms, 4×4×4 k-mesh, bands at 52 k-points): 8 s on 4 vCPUs (Intel Xeon).", "r²SCAN single point with band energies, 4 runs (10 atoms, 4×4×4 k-mesh): from 9 s (bands at 256 k-points) to 13 s (bands at 320 k-points) on 16 vCPUs (Intel Xeon), summing to 44 s.", "BoltzTraP2, band interpolation and Boltzmann transport (10 atoms, 3 bands, 555 irreducible k-points): 6 s on 4 vCPUs (AMD EPYC).", "Together these used 13 vCPU-minutes."]}}